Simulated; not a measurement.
{"formula": "SrRh6P4", "space_group": "P-6m2", "property": "plasma frequency and Fermi velocity", "method": {"name": "r²SCAN", "program": "The DFT code and BoltzTraP2 26.3.1", "known_error": "In our tests on 28 metals, its plasma frequencies missed the measured ones by 13% in the median and were mostly too high, most of all in the magnets Fe and FeSn, at 1.7 and 2.6 times the measured."}, "notes": ["BoltzTraP2 interpolated the bands from 720 irreducible k-points. The sums over the Fermi surface are at 300 K, without spin–orbit coupling. The plasma frequency is Drude's, unscreened. All electrons are taken to have one mean free path λ, which isn't calculated. Correlations that make electrons heavier are left out."], "structure": {"cell": {"a": 7.013, "c": 3.722}, "sites": [["Sr", "1a", 0, 0, 0], ["Rh", "3j", 0.5336, 0.4664, 0], ["Rh", "3k", 0.2011, 0.7989, 0.5], ["P", "1c", "1/3", "2/3", 0], ["P", "3k", 0.8086, 0.1914, 0.5]], "relaxed_in": "r²SCAN", "starting_structure": "a calculated one from the Open Quantum Materials Database"}, "values": {"plasma_frequency_eV": 3.01, "rms_fermi_velocity_1e5_m_per_s": 3.25, "resistivity_times_mean_free_path_1e-16_ohm_m2": 18.7, "lowest_plasma_frequency_eV": 2.97, "highest_plasma_frequency_eV": 3.08, "resistivity_times_mean_free_path_along_best_axis_1e-16_ohm_m2": 17.4, "resistivity_times_mean_free_path_along_worst_axis_1e-16_ohm_m2": 19.3}, "ground_state": {"method": "r²SCAN", "program": "dft", "energy_above_hull_meV_per_atom": 102, "magnetic_order": "none"}, "notes_on_the_results": {"notes": ["The plasma frequency is 2.97 eV in the ab plane and 3.08 along c, with a root mean square of 3.01. On their own k-mesh, these sums have 0.47 states per eV and atom at the Fermi level.", "The resistivity times λ is 19.3 × 10⁻¹⁶ Ω m² in the ab plane and 17.4 along c, with a harmonic mean of 18.7."]}, "run_times": {"this_property": ["r²SCAN single point with band energies (11 atoms, 396 k-points, bands at 56 k-points): 34 s on 4 vCPUs (Intel Xeon).", "r²SCAN single point with band energies, 6 runs (11 atoms, 396 k-points): from 8 s (bands at 140 k-points) to 56 s (bands at 320 k-points) on 16 vCPUs, summing to 2.1 min.", "BoltzTraP2, band interpolation and Boltzmann transport, 4 runs (11 atoms, 4 bands): from 3 s (56 irreducible k-points) to 8 s (720 irreducible k-points) on 4 vCPUs (AMD EPYC), summing to 18 s.", "Together these used 37 vCPU-minutes."]}}